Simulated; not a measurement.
{"material": "LaCuGe2", "space_group": "Cmcm (63)", "method": "Plane-wave PAW DFT in our DFT code, on a perfect, fully ordered crystal, which may really be disordered, or stable only at another pressure or temperature. The main method, r²SCAN, relaxed it at 0 K within its space group, and searched its primitive cell for a lower electronic or magnetic state. Its Fermi surface is in r²SCAN, PBEsol, LAK (the meta-GGA of Lebeda, Aschebrock and Kümmel), HSE06 and r²SCAN with spin–orbit coupling, all from that structure and any moments, with no further search. Spin–orbit coupling is left out unless it's named. The interpolated bands were cut into sheets at a row of energies, for a thermal mean at 295 K, and Chambers's formula was summed over the electrons' semiclassical orbits on them, without magnetic breakdown. Except in any section on phonons, the scattering isn't calculated. Every state is assumed to have either the same mean free path λ or the same relaxation time, whose size then cancels from the weak-field Hall coefficient. In r²SCAN, PBEsol, LAK, HSE06 and r²SCAN with spin–orbit coupling the sheets are the program's coarser ones, since the run with the usual ones failed. The Hall tensors for assumed scattering in r²SCAN, PBEsol, LAK, HSE06 and r²SCAN with spin–orbit coupling, at 295 K, and any bands' parts of them, come instead from further runs, in which our own code summed the weak-field limit of Chambers's formula over the sheets' triangles, with no orbits. Those sheets were cut at the usual accuracy.", "definitions": "The Hall tensor R is that of E = (R B) × J, and is negative for electrons. Its mean is a third of its trace. The Hall density is 1/|eR|, from that mean, and counts the carriers only for a single round pocket. ρλ is the resistivity times an equal path, and its mean is that of the mean conductivity. The Hall mobility is the size of the mean R over the mean resistivity, so in an anisotropic metal it mixes directions. It's left out where the anisotropy is extreme, or puts it above the mobility for every choice of axes. The ballistic conductance is per area of the named plane. x lies along a, y in the plane of a and b, and z at right angles to both.", "tests": "Our tests, as shares of a Hall tensor's largest component (or of 0.5e-10 m³/C, if that is more), for assumed scattering: in the main method, finer meshes and sheets moved about 4,000 metals' tensors at 0 K by a median 0.3%, about one in 100 by over 10%, and the worst by 56%. Our own sum over the triangles stands in for the orbits where the usual sheets failed, where ρλ differs over tenfold between directions, or where the tensors at 0 and 295 K lie very far apart. In PBEsol, VASP with BoltzTraP2 repeated 131 cells of up to 8 atoms within a median 2.5% for equal paths and 5% for equal times, though a tenth were over about 20% off, and the worst 73%. The finer settings moved the mean transverse magnetoresistance at 100 T nm by a median 0.3% of itself and up to 20%, where it's over 0.001%. HSE06's k-mesh is twice as coarse as the others', and neither it nor the phonons' meshes were tested.", "lab_check": "Our Hall coefficients missed their lab check, which was fixed beforehand for equal paths. In 15 nonmagnetic compounds at room temperature, two of them silicides and none an aluminide, the main method's differed from the measured ones by a median 59%, with one sign wrong, and 5 of 14 elements' signs were wrong too. For equal times the compounds' differed by 57%, with no sign wrong. With the phonons' own scattering they differed by 39%, with no sign wrong, in the 14 that gave a value. Most of the measurements are of films or were read off figures, and three doubtful ones were left out. Other studies of three of our worst misses, which we looked for only afterwards, differ from those used by up to tenfold and lie nearer to ours, so these figures may overstate our errors up to twofold.", "series": ["Crystals in Cmcm with 2+2 Ge, 2 La and 2 X in the primitive cell: Hall coefficients"], "doubts": ["Some of these results are doubtful; see the notes after them."], "with_the_phonons'_scattering": "Its phonons weren't calculated, so its stability is unchecked too.", "Hall_coefficient_at_295_K_for_assumed_scattering_1e-10_m3_C": {"r²SCAN": {"equal_mean_free_paths": {"field along a": 0.12, "field along b": -1.49, "field along c": 0.721, "mean": -0.215}, "equal_relaxation_times": {"field along a": 1.45, "field along b": 1.86, "field along c": 0.043, "mean": 1.12}}, "PBEsol": {"equal_mean_free_paths": {"field along a": 5.92, "field along b": -1.69, "field along c": -1.92, "mean": 0.77}, "equal_relaxation_times": {"field along a": 5.14, "field along b": 1.17, "field along c": -1.73, "mean": 1.52}}, "LAK": {"equal_mean_free_paths": {"field along a": 1.37, "field along b": -1.8, "field along c": -0.424, "mean": -0.283}, "equal_relaxation_times": {"field along a": 2.63, "field along b": 2.04, "field along c": -0.203, "mean": 1.49}}, "HSE06": {"equal_mean_free_paths": {"field along a": 5.06, "field along b": 0.188, "field along c": -2.84, "mean": 0.803}, "equal_relaxation_times": {"field along a": 4.21, "field along b": 2.06, "field along c": -3.24, "mean": 1.01}}, "r²SCAN with spin–orbit coupling": {"equal_mean_free_paths": {"field along a": -0.143, "field along b": -1.45, "field along c": 0.227, "mean": -0.456}, "equal_relaxation_times": {"field along a": 0.974, "field along b": 1.9, "field along c": -0.489, "mean": 0.797}}}, "its_mean_for_equal_paths": {"sign": "The methods disagree on its sign.", "range_across_methods_1e-10_m3_C": 1.26, "as_percent_of_their_mean_size": 250.0, "equal_times_give_the_opposite_sign_in": ["r²SCAN", "LAK", "r²SCAN with spin–orbit coupling"]}, "from_that_mean": {"PBEsol": {"sign": "as of holes", "Hall_density_1e22_per_cm3": 8.11, "Hall_density_per_atom": 1.63, "Hall_mobility_for_each_nm_of_path_cm2_V_s": 0.309}, "HSE06": {"sign": "as of holes", "Hall_density_1e22_per_cm3": 7.77, "Hall_density_per_atom": 1.56, "Hall_mobility_for_each_nm_of_path_cm2_V_s": 0.308}}, "by_band_in_r²SCAN_for_equal_paths": {"about": "The bands near the Fermi level, upwards in energy, but for those with next to no part. Two that a screw axis sticks together on a face of the zone count as one.", "bands": [{"percent_of_the_conductivity": 43.9, "part_of_the_mean_Hall_coefficient_1e-10_m3_C": 11.7}, {"percent_of_the_conductivity": 56.1, "part_of_the_mean_Hall_coefficient_1e-10_m3_C": -12.0}]}, "magnetoresistance": {"about": "The rise of the resistivity in a field, in % and to no finer than 0.001, for equal paths. It depends only on the field times the path. A mean is over fields and currents along x, y and z. These values have no lab check.", "transverse_mean": {"r²SCAN": {"100 T nm": 4.4, "1000 T nm": 97.0}, "PBEsol": {"100 T nm": 4.6, "1000 T nm": 110.0}, "LAK": {"100 T nm": 4.3, "1000 T nm": 96.0}, "HSE06": {"100 T nm": 4.5, "1000 T nm": 110.0}, "r²SCAN with spin–orbit coupling": {"100 T nm": 4.4, "1000 T nm": 94.0}}, "longitudinal_mean": {"r²SCAN": {"100 T nm": 2.6, "1000 T nm": 41.0}, "PBEsol": {"100 T nm": 2.6, "1000 T nm": 42.0}, "LAK": {"100 T nm": 2.6, "1000 T nm": 41.0}, "HSE06": {"100 T nm": 2.8, "1000 T nm": 44.0}, "r²SCAN with spin–orbit coupling": {"100 T nm": 2.5, "1000 T nm": 40.0}}, "in_r²SCAN_at_100_T_nm": {"field along x": {"current along x": 2.7, "current along y": 4.8, "current along z": 4.2}, "field along y": {"current along x": 4.4, "current along y": 2.0, "current along z": 4.2}, "field along z": {"current along x": 4.1, "current along y": 4.8, "current along z": 3.1}}}, "Fermi_surface": {"r²SCAN": {"rho_lambda_1e-16_ohm_m2": {"along a": 20.4, "along b": 41.3, "along c": 23.1, "mean": 25.7}, "mean_speed_1e5_m_s": 6.8, "ballistic_conductance_1e15_S_m2": {"(001)": 0.32, "(100)": 0.342, "(010)": 0.199, "(110)": 0.339, "(101)": 0.307, "(011)": 0.317, "(111)": 0.306}}, "PBEsol": {"rho_lambda_1e-16_ohm_m2": {"along a": 21.7, "along b": 33.2, "along c": 22.7, "mean": 24.9}, "mean_speed_1e5_m_s": 6.28, "ballistic_conductance_1e15_S_m2": {"(001)": 0.324, "(100)": 0.332, "(010)": 0.231, "(110)": 0.331, "(101)": 0.306, "(011)": 0.325, "(111)": 0.307}}, "LAK": {"rho_lambda_1e-16_ohm_m2": {"along a": 20.3, "along b": 40.4, "along c": 23.5, "mean": 25.7}, "mean_speed_1e5_m_s": 6.84, "ballistic_conductance_1e15_S_m2": {"(001)": 0.315, "(100)": 0.342, "(010)": 0.201, "(110)": 0.339, "(101)": 0.306, "(011)": 0.314, "(111)": 0.306}}, "HSE06": {"rho_lambda_1e-16_ohm_m2": {"along a": 20.7, "along b": 42.6, "along c": 23.0, "mean": 26.0}, "mean_speed_1e5_m_s": 8.13, "ballistic_conductance_1e15_S_m2": {"(001)": 0.321, "(100)": 0.339, "(010)": 0.196, "(110)": 0.335, "(101)": 0.304, "(011)": 0.318, "(111)": 0.303}}, "r²SCAN with spin–orbit coupling": {"rho_lambda_1e-16_ohm_m2": {"along a": 20.5, "along b": 41.5, "along c": 23.3, "mean": 25.9}, "mean_speed_1e5_m_s": 6.77, "ballistic_conductance_1e15_S_m2": {"(001)": 0.317, "(100)": 0.339, "(010)": 0.198, "(110)": 0.336, "(101)": 0.305, "(011)": 0.315, "(111)": 0.304}}}, "at_0_K": {"Hall_coefficient_1e-10_m3_C": {"r²SCAN": {"equal_mean_free_paths": {"field along a": -1.71, "field along b": -3.15, "field along c": 3.79, "mean": -0.357}, "equal_relaxation_times": {"field along a": 0.719, "field along b": 1.26, "field along c": 1.09, "mean": 1.02}}}, "largest_change_of_a_component_with_finer_meshes_and_sheets_in_r²SCAN": {"equal_mean_free_paths": {"1e-10_m3_C": 0.15, "percent_of_the_largest_component": 3.9}, "equal_relaxation_times": {"1e-10_m3_C": 0.054, "percent_of_the_largest_component": 4.3}}}, "copper_calculated_likewise": {"Hall_coefficient_at_295_K_1e-10_m3_C": {"with_the_phonons'_scattering": {"r²SCAN": -0.399, "PBEsol": -0.389, "RPBE": -0.477}, "equal_mean_free_paths": {"r²SCAN": -0.357, "PBEsol": -0.358, "LAK": -0.35, "HSE06": -0.375}, "equal_relaxation_times": {"r²SCAN": -0.452, "PBEsol": -0.453, "LAK": -0.444, "HSE06": -0.472}}, "transverse_magnetoresistance_at_100_T_nm_percent": {"r²SCAN": 0.027, "PBEsol": 0.027, "LAK": 0.027, "HSE06": 0.028}}, "structure_in_r²SCAN": {"conventional_cell": {"lengths_A": [4.4018, 17.2342, 4.2394], "angles_deg": [90.0, 90.0, 90.0]}, "primitive_vectors_A": [[2.2009, -8.6171, 0.0], [2.2009, 8.6171, 0.0], [0.0, 0.0, 4.2394]], "fractional_sites": [["La", 0.894, 0.106, 0.25], ["La", 0.106, 0.894, 0.75], ["Cu", 0.6788, 0.3212, 0.25], ["Cu", 0.3212, 0.6788, 0.75], ["Ge", 0.5399, 0.4601, 0.25], ["Ge", 0.4601, 0.5399, 0.75], ["Ge", 0.2483, 0.7517, 0.25], ["Ge", 0.7517, 0.2483, 0.75]]}, "notes_on_the_results": {"doubts": ["The mean Hall coefficient's sign depends on the scattering: r²SCAN's for equal paths is the opposite of that for equal times, and so may be wrong.", "In r²SCAN its bands' parts of the mean Hall coefficient for equal paths nearly cancel, so unequal scattering could change even its sign.", "In r²SCAN its ρλ differs 2-fold between directions, so a polycrystal's Hall coefficient can lie far from this mean.", "In r²SCAN and LAK the Hall tensor's terms change sharply with energy, which our row of energies may not resolve, so at 295 K it may be 10% off or more."]}, "run_times": ["r²SCAN relaxation of the crystal, with a search for lower electronic states, in our DFT code (8 atoms): 468 s on 32 vCPUs (Intel Xeon).", "r²SCAN Fermi sheets at 295 K, with their orbits in a magnetic field, in our DFT code, in which at least one calculation stopped for want of memory: 166 s on 16 vCPUs (Intel Xeon).", "r²SCAN Fermi sheets at 295 K, with their orbits in a magnetic field, in our DFT code (8 atoms): 50 s on 16 vCPUs (AMD EPYC).", "r²SCAN Fermi sheets at 0 K, with their orbits in a magnetic field, in our DFT code, 2 runs (8 atoms): 69 to 143 s each on 16 vCPUs (AMD EPYC, Intel Xeon).", "PBEsol Fermi sheets at 295 K, with their orbits in a magnetic field, in our DFT code, in which at least one calculation stopped for want of memory: 258 s on 16 vCPUs (Intel Xeon).", "PBEsol Fermi sheets at 295 K, with their orbits in a magnetic field, in our DFT code (8 atoms): 47 s on 16 vCPUs (AMD EPYC).", "LAK Fermi sheets at 295 K, with their orbits in a magnetic field, in our DFT code, in which at least one calculation stopped for want of memory: 172 s on 16 vCPUs (Intel Xeon).", "LAK Fermi sheets at 295 K, with their orbits in a magnetic field, in our DFT code (8 atoms): 115 s on 16 vCPUs (Intel Xeon).", "HSE06 Fermi sheets at 295 K, with their orbits in a magnetic field, in our DFT code, in which at least one calculation stopped for want of memory: 266 s on 16 vCPUs (AMD EPYC).", "HSE06 Fermi sheets at 295 K, with their orbits in a magnetic field, in our DFT code (8 atoms): 53 s on 16 vCPUs (AMD EPYC).", "r²SCAN with spin–orbit coupling Fermi sheets at 295 K, with their orbits in a magnetic field, in our DFT code, in which at least one calculation stopped for want of memory: 693 s on 16 vCPUs (Intel Xeon).", "r²SCAN with spin–orbit coupling Fermi sheets at 295 K, with their orbits in a magnetic field, in our DFT code (8 atoms): 186 s on 16 vCPUs (AMD EPYC).", "r²SCAN Fermi sheets at 295 K, for the sum over their triangles, in our DFT code (8 atoms): 284 s on 16 vCPUs (AMD EPYC).", "PBEsol Fermi sheets at 295 K, for the sum over their triangles, in our DFT code (8 atoms): 648 s on 16 vCPUs (Intel Xeon).", "LAK Fermi sheets at 295 K, for the sum over their triangles, in our DFT code (8 atoms): 594 s on 16 vCPUs (Intel Xeon).", "HSE06 Fermi sheets at 295 K, for the sum over their triangles, in our DFT code (8 atoms): 1,515 s on 16 vCPUs (Intel Xeon).", "r²SCAN with spin–orbit coupling Fermi sheets at 295 K, for the sum over their triangles, in our DFT code (8 atoms): 3,714 s on 16 vCPUs (Intel Xeon)."]}